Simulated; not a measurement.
{"title": "H* + H* → H₂(g), at the two atoms of one dimer (Si–H and Si–H) on Si(001)-2×1, with one Sb atom in the nearest like top site that isn't bonded to the site", "sort": "recombinative desorption", "process": "epitaxy on Si from the vapour, or its doping, pretreatment or contamination", "equation": "H* + H* → H₂(g)", "surface": "Si(001)-2×1, with one Sb atom in the nearest like top site that isn't bonded to the site: rows of dimers, eight to a cell. It is clean but for the reacting site. The site is the two atoms of one dimer (Si and Si), which each bear H. In the equation, * marks a group on the surface.", "series": [{"series": "recombinative desorption, as a guest atom changes (reaction: H* + H* → H₂(g); crystal: Si; face: (001)-2×1; cover of the other sites: none; at the two atoms of one dimer (Si–H and Si–H))", "what_changes": "a guest atom", "here": "with one Sb atom in the nearest like top site that isn't bonded to the site"}, {"series": "recombinative desorption, as the reaction changes (crystal: Si; face: (001)-2×1; cover of the other sites: none; site: the two atoms of one dimer; a guest atom: with one Sb atom in the nearest like top site that isn't bonded to the site)", "what_changes": "the reaction", "here": "H* + H* → H₂(g), at the two atoms of one dimer (Si–H and Si–H)"}, {"series": "recombinative desorption, as the cover of the other sites changes (reaction: H* + H* → H₂(g); crystal: Si; face: (001)-2×1; a guest atom: with one Sb atom in the nearest like top site that isn't bonded to the site; at the two atoms of one dimer (Si–H and Si–H))", "what_changes": "the cover of the other sites", "here": "none"}, {"series": "recombinative desorption, as the site changes (reaction: H* + H* → H₂(g); crystal: Si; face: (001)-2×1; cover of the other sites: none; a guest atom: with one Sb atom in the nearest like top site that isn't bonded to the site)", "what_changes": "the site", "here": "at the two atoms of one dimer (Si–H and Si–H)"}], "method": {"slab": "The slab has 7 atomic layers, and was built at the bulk's r²SCAN+rVV10 lattice constants. Its lowest two layers are held, as is the underside's ending of H. The top's reconstruction and cover were chosen, and weren't tested against others. For this record DFT relaxed all but the 64 held atoms of the slab's 146 (Si₁₁₁SbH₃₄), in a periodic cell of 15.37 by 15.37 Å at 90° (2.36 nm²) that is 25 Å high.", "dft": "Plane-wave PAW DFT in our DFT code, with a cutoff of 510 eV (around which the plane waves fade out), the single k-point (0.25, 0.25), Gaussian smearing of 0.02 eV and a dipole correction. Each gas is one molecule in a box, at the same cutoff. Structures were converged on r²SCAN+rVV10's own forces, to 0.03 eV/Å unless a doubt says otherwise, by our optimiser, in which a learned potential only chooses the next point. Each energy is then a single point with a search for lower electronic states, magnetic ones included. The values in HSE06-D3(BJ), rev-vdW-DF2 and RPBE are such single points on r²SCAN+rVV10's structures, and not those methods' own minima or saddles. RPBE has no dispersion term, so can put a state that dispersion binds, as it does a large adsorbed molecule, far too high.", "search": "Paths were searched with the potential PET-MAD (PET-MAD-S 1.6, learned from r²SCAN without spin), with D3(BJ) added. From 3 choices of reacting atoms it relaxed 101 poses with the bonds half made, tried to climb from 9 of them to saddles, and drove the bonds from 10 other starts, and found 19 paths, repeats included. 3 of the lowest paths were then tried in DFT. The record gives one that runs downhill from the gas if there is one, and otherwise the lowest, preferring those without side reactions. Each saddle has a negative curvature in DFT, and was followed down on both sides. A lower path, or another reaction altogether, may exist.", "zero_point_terms": "They are harmonic, from the vibrations of 8 atoms at and around the reacting bonds, with all the others held. Each is for r²SCAN+rVV10's own states, and needn't suit a method whose value is between others.", "warnings": "The optimiser's points go through the program's interface for dynamics, which can warn of a trajectory's energy whenever the search jumps to an unrelated structure. A real change of electronic state at a given structure shows against its single point, and is then listed as a doubt."}, "known_errors": ["This sort of step missed our check against measurements. Against 6 measured barriers to the desorption of H₂ from Si, Ge and diamond, and of HCl and HBr from Ge, with zero-point terms added and the lowest of our mechanisms for each, r²SCAN+rVV10 was off by 0.33 eV on average (15% of their mean size), and too high in 4. On the same structures the error was 0.34 eV (15%) in HSE06-D3(BJ), 0.43 eV (19%) in rev-vdW-DF2, 0.49 eV (21%) in RPBE. Of 8 differences over 0.3 eV between those cases, r²SCAN+rVV10 had the right sign in 8, and was off by 0.63 eV (39%) on average. Most of the references rest on desorption peaks with an assumed prefactor, and are uncertain by about 15%. The largest misses, on diamond, are each for one mechanism. ", "In 94 random steps of this kind, a second search with two to four times the tries found a path more than 0.1 eV lower, or one with no barrier, in 6, where barriers averaged 1.0 eV. Six slower ones hadn't ended, and neither search can find a mechanism that wasn't among its routes.", "On our structures, mostly of non-metals, VASP's single points repeated 133 of r²SCAN+rVV10's barriers to 0.008 eV on average (1% of their mean size), and 159 reaction energies to 0.012 eV (1%). A finer k-mesh moved such values by under 0.01 eV on average (under 1%), and by 0.17 eV at most.", "Energies are electronic ones, extrapolated to no smearing, with no zero-point, thermal or entropy terms and no spin–orbit coupling. They hold for this slab and coverage, and the slab's size wasn't varied for this case."], "reacting_bonds": {"site_and_mechanism": "the two groups join and leave", "bonds_to_form": ["H145–H146"], "bonds_to_break": ["Si11–H145", "Si12–H146"], "pairs_that_the_search_drew_together": ["Si12–H145"]}, "outcome": "One saddle was found on the path.", "values": [{"quantity": "barrier", "definition": "The energy of the saddle less that of the surface before the step.", "eV": {"r²SCAN+rVV10": 2.59, "HSE06-D3(BJ)": 2.54, "rev-vdW-DF2": 2.42, "RPBE": 2.43}, "agreement": "The slab's 3 methods with dispersion span 0.17 eV, or 7% of r²SCAN+rVV10's value.", "zero_point_term_to_add_eV": {"r²SCAN+rVV10": -0.1}}, {"quantity": "reverse barrier", "definition": "The energy of the saddle less that of the path's end.", "eV": {"r²SCAN+rVV10": 0.49, "HSE06-D3(BJ)": 0.53, "rev-vdW-DF2": 0.61, "RPBE": 0.68}, "agreement": "The slab's 3 methods with dispersion span 0.12 eV, or 24% of r²SCAN+rVV10's value.", "zero_point_term_to_add_eV": {"r²SCAN+rVV10": 0.01}}, {"quantity": "reaction energy", "definition": "The energy of the products apart less that of the surface before the step. It's negative where the step releases energy. The surface after is the lowest of 3 relaxed forms.", "eV": {"r²SCAN+rVV10": 2.13, "HSE06-D3(BJ)": 2.1, "rev-vdW-DF2": 1.86, "RPBE": 1.72}, "agreement": "The slab's 3 methods with dispersion agree on the sign, and span 0.27 eV, or 13% of r²SCAN+rVV10's value. RPBE, without dispersion, has the same sign as r²SCAN+rVV10.", "zero_point_term_to_add_eV": {"r²SCAN+rVV10": -0.16}}, {"quantity": "reaction energy before anything leaves", "definition": "The energy of the path's end less that of the surface before the step.", "eV": null, "withheld_because": ["At the path's end three neighbouring dimers tilt alike, unlike those of the surface after the step."]}, {"quantity": "desorption energy of what leaves", "definition": "The energy of the products apart less that of the path's end. It includes the surface's relaxation afterwards, and no barrier to it was searched for.", "eV": null, "withheld_because": ["At the path's end three neighbouring dimers tilt alike, unlike those of the surface after the step."]}], "rate_constants": {"about": "log₁₀ of rates in s⁻¹ over one saddle at one site, by harmonic transition-state theory. Each takes its method's energies, and r²SCAN+rVV10's quantum vibrations of the atoms that the zero-point terms cover, with those under 50 cm⁻¹ raised to that. The spread is that of the methods with dispersion. It isn't the whole error, since tunnelling, other paths, anharmonic motion and the other atoms' entropy are left out. None is given where a barrier is too low for the theory, or from a molecule that the method binds by under 3kT. They haven't been checked against measurements, and aren't rates of growth or etching.", "tables": [{"of": "From the surface before the step over the saddle.", "rates": [{"celsius": 400, "log10_per_second": {"r²SCAN+rVV10": -5.4, "HSE06-D3(BJ)": -5.1, "rev-vdW-DF2": -4.2, "RPBE": -4.3}, "spread_in_decades": 1.2}, {"celsius": 600, "log10_per_second": {"r²SCAN+rVV10": -1.1, "HSE06-D3(BJ)": -0.8, "rev-vdW-DF2": -0.1, "RPBE": -0.2}, "spread_in_decades": 1.0}, {"celsius": 800, "log10_per_second": {"r²SCAN+rVV10": 1.7, "HSE06-D3(BJ)": 1.9, "rev-vdW-DF2": 2.4, "RPBE": 2.4}, "spread_in_decades": 0.7}, {"celsius": 1000, "log10_per_second": {"r²SCAN+rVV10": 3.5, "HSE06-D3(BJ)": 3.7, "rev-vdW-DF2": 4.2, "RPBE": 4.1}, "spread_in_decades": 0.7}]}]}, "notes": ["HSE06-D3(BJ)'s values are less sure, since the program warned of the surface before the step, the saddle, the path's end and the surface after the step (dispersion reference change)."], "states": {"about": "All of these are r²SCAN+rVV10's, unless a key names another method. An atom's number is its place in the cell, and a bonded neighbour is any atom within about 1.3 times the sum of the covalent radii, which at a saddle can be a mere contact. Energies count from the surface before the step, with any arriving gas far away. An imaginary wavenumber is from DFT's curvature along a direction that the optimiser's model gave, so its size is a lower limit. Stiff vibrations are the harmonic ones above 1300 cm⁻¹, of the atoms around the reacting bonds alone. Bader's charges are left out where their basins were doubtful, and on a slab with covalent bonds between like atoms, where their signs can mislead. Löwdin's are on another scale, and are too positive by the electrons that their orbitals miss, as their mean shows. Atoms' moments are Hirshfeld's. A slab's gap and edges are those of the whole thin slab at its k-points, surface states and underside included, so they aren't the material's own. Those points omit Γ, so they can overstate even the slab's gap, and serve only to compare states. Where a molecule has no bound empty level, its LUMO is a state of its box. The dipole is the whole cell's, and is positive where its positive end is on top.", "in_order": [{"state": "the surface before the step", "is": "a minimum", "energy_eV": 0.0, "lengths_Å": {"H145–H146": 3.48, "Si11–H145": 1.49, "Si12–H146": 1.49, "Si12–H145": 3.27}, "stiff_vibrations_per_cm": [2161, 2167], "bonded_neighbours_Å": {"Si11": "H145 1.49, Si27 2.35, Si23 2.35, Si12 2.41", "Si12": "H146 1.49, Si24 2.36, Si28 2.36, Si11 2.41", "H145": "Si11 1.49", "H146": "Si12 1.49"}, "loewdin_charges_e": {"Si11": 0.16, "Si12": 0.16, "H145": -0.04, "H146": -0.04, "mean of all atoms": 0.04}, "moments_muB": {"cell": 1.0, "Si8": 0.59}, "gap_eV": {"r²SCAN+rVV10": 0.64, "HSE06-D3(BJ)": 1.02}, "band_edges_from_the_vacuum_eV": {"r²SCAN+rVV10": {"highest_filled": -5.29, "lowest_empty": -4.64}, "HSE06-D3(BJ)": {"highest_filled": -5.45, "lowest_empty": -4.43}}, "dipole_e_Å": -0.23}, {"state": "the path's start", "is": "a minimum", "energy_eV": 0.0, "lengths_Å": {"H145–H146": 3.51, "Si11–H145": 1.49, "Si12–H146": 1.49, "Si12–H145": 3.29}}, {"state": "the saddle", "is": "a saddle", "energy_eV": 2.59, "lengths_Å": {"H145–H146": 0.97, "Si11–H145": 2.08, "Si12–H146": 1.68, "Si12–H145": 1.73}, "angles_deg": {"Si11–H145–H146": 149, "Si12–H146–H145": 77}, "imaginary_wavenumber_per_cm": 868, "stiff_vibrations_per_cm": [1434, 1850], "bonded_neighbours_Å": {"Si11": "Si27 2.37, Si23 2.38, Si12 2.43", "Si12": "H146 1.68, H145 1.73, Si28 2.35, Si24 2.35, Si11 2.43", "H145": "H146 0.97, Si12 1.73", "H146": "H145 0.97, Si12 1.68"}, "loewdin_charges_e": {"Si11": -0.2, "Si12": 0.25, "H145": 0.15, "H146": 0.05, "mean of all atoms": 0.04}, "moments_muB": {"cell": 1.0, "Si8": 0.59}, "gap_eV": {"r²SCAN+rVV10": 0.64, "HSE06-D3(BJ)": 1.01}, "dipole_e_Å": -0.2}, {"state": "the path's end", "is": "a minimum", "energy_eV": 2.09, "lengths_Å": {"H145–H146": 0.74, "Si11–H145": 4.04, "Si12–H146": 3.21, "Si12–H145": 3.09}, "stiff_vibrations_per_cm": [4375], "bonded_neighbours_Å": {"Si11": "Si12 2.32, Si27 2.37, Si23 2.38", "Si12": "Si28 2.32, Si11 2.32, Si24 2.33", "H145": "H146 0.74", "H146": "H145 0.74"}, "loewdin_charges_e": {"Si11": -0.14, "Si12": 0.24, "H145": 0.04, "H146": 0.04, "mean of all atoms": 0.04}, "moments_muB": {"cell": 1.0, "Si8": 0.57}, "gap_eV": {"r²SCAN+rVV10": 0.61, "HSE06-D3(BJ)": 0.98}, "dipole_e_Å": -0.27}, {"state": "the surface after the step", "is": "a minimum", "bonded_neighbours_Å": {"Si11": "Si27 2.31, Si12 2.32, Si23 2.32", "Si12": "Si11 2.32, Si28 2.37, Si24 2.39"}, "loewdin_charges_e": {"Si11": 0.23, "Si12": -0.13, "mean of all atoms": 0.04}, "moments_muB": {"cell": 1.0, "Si8": 0.58}, "gap_eV": {"r²SCAN+rVV10": 0.49, "HSE06-D3(BJ)": 0.82}, "band_edges_from_the_vacuum_eV": {"r²SCAN+rVV10": {"highest_filled": -5.18, "lowest_empty": -4.69}, "HSE06-D3(BJ)": {"highest_filled": -5.31, "lowest_empty": -4.49}}, "dipole_e_Å": -0.27}, {"state": "the leaving gas", "is": "a molecule of H₂", "lengths_Å": {"H145–H146": 0.74}, "stiff_vibrations_per_cm": [4430], "bonded_neighbours_Å": {"H145": "H146 0.74", "H146": "H145 0.74"}, "loewdin_charges_e": {"H145": 0.04, "H146": 0.04, "mean of all atoms": 0.04}, "homo_lumo_gap_eV": {"r²SCAN+rVV10": 10.91, "HSE06-D3(BJ)": 11.49}}]}, "structures": {"about": "Positions in Å of the reacting groups and the atoms that hold them, with the vacuum along +z. The slab is periodic in its plane, so two bonded atoms may be printed a cell apart. The minima and saddles are r²SCAN+rVV10's.", "the path's start": "Si11 8.42 7.70 14.98; Si12 10.83 7.71 14.99; Si23 7.80 5.79 13.76; Si24 11.43 5.78 13.77; Si27 7.79 9.59 13.74; Si28 11.40 9.67 13.80; H145 7.84 7.71 16.36; H146 11.35 7.69 16.39", "the saddle": "Si11 8.28 7.69 15.20; Si12 10.65 7.72 14.66; Si23 7.81 5.84 13.78; Si24 11.42 5.70 13.74; Si27 7.79 9.53 13.79; Si28 11.40 9.75 13.77; H145 10.05 7.69 16.29; H146 11.02 7.70 16.29", "the path's end": "Si11 8.27 7.69 15.23; Si12 10.49 7.73 14.54; Si23 7.80 5.86 13.79; Si24 11.43 5.74 13.76; Si27 7.79 9.52 13.80; Si28 11.42 9.73 13.81; H145 11.69 7.57 17.38; H146 12.38 7.59 17.12"}, "run_times": ["relaxations with the learned potential PET-MAD and D3(BJ) (146 atoms): 120 s on 8 vCPUs (AMD EPYC).", "r²SCAN+rVV10 relaxation in our DFT code, with the learned potential PET-MAD choosing the steps, 6 runs (144 to 146 atoms): 321 to 1,720 s each on 16 vCPUs (AMD EPYC, Intel Xeon).", "r²SCAN+rVV10 single point in our DFT code, with a search for lower electronic states, 9 runs (144 to 146 atoms): 154 to 286 s each on 16 vCPUs (AMD EPYC, Intel Xeon).", "search for the step's paths with the learned potential PET-MAD and D3(BJ) (146 atoms): 1,848 s on 16 vCPUs (AMD EPYC).", "r²SCAN+rVV10 search for saddles and their ends in our DFT code, with the learned potential PET-MAD choosing the steps (146 atoms): 2,930 s on 16 vCPUs (AMD EPYC).", "r²SCAN+rVV10 relaxation of a molecule in our DFT code, with the learned potential PET-MAD choosing the steps (2 atoms): 26 s on 8 vCPUs (AMD EPYC).", "r²SCAN+rVV10 single point of a molecule in our DFT code, with a search for lower electronic states (2 atoms): 13 s on 8 vCPUs (AMD EPYC).", "rev-vdW-DF2 single point of a molecule in our DFT code, with a search for lower electronic states (2 atoms): 16 s on 8 vCPUs (Intel Xeon).", "RPBE single point of a molecule in our DFT code, with a search for lower electronic states (2 atoms): 9 s on 8 vCPUs (Intel Xeon).", "HSE06-D3(BJ) single point of a molecule in our DFT code, with a search for lower electronic states (2 atoms): 17 s on 8 vCPUs (Intel Xeon).", "rev-vdW-DF2 single point in our DFT code, with a search for lower electronic states (146 atoms): 149 s on 16 vCPUs (AMD EPYC).", "RPBE single point in our DFT code, with a search for lower electronic states (146 atoms): 121 s on 16 vCPUs (AMD EPYC).", "HSE06-D3(BJ) single point in our DFT code, with a search for lower electronic states (146 atoms): 20 s on one H200.", "rev-vdW-DF2 single points on 3 structures in our DFT code, with a search for lower electronic states (146 atoms): 348 s on 16 vCPUs (AMD EPYC).", "RPBE single points on 3 structures in our DFT code, with a search for lower electronic states (146 atoms): 426 s on 16 vCPUs (AMD EPYC).", "HSE06-D3(BJ) single points on 3 structures in our DFT code, with a search for lower electronic states (146 atoms): 60 s on one H200.", "r²SCAN+rVV10 force constants by finite differences in our DFT code, 4 runs (144 to 146 atoms): 1,030 to 1,549 s each on 16 vCPUs (AMD EPYC).", "r²SCAN+rVV10 force constants by finite differences in our DFT code (2 atoms): 31 s on 8 vCPUs (Intel Xeon)."]}